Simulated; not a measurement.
{"formula": "Zr5TiZn4", "space_group": "P4/mmm", "property": "magnetic ground state among collinear orders", "method": {"name": "r²SCAN", "program": "dft", "known_error": "On metals with no moment on V to Ni or in an f shell in our tests, it told rightly whether a magnet has a net moment or is an antiferromagnet in 4 of 7, gave moments to 7 of 18 that have no magnetic order, and made weak magnets' moments several times too large. Its competing phases and elements may have used any of our builds. Put on one zero, their energies agreed within 0.13 meV per atom in nine of ten, but about one magnetic run in fifty ended in another state."}, "notes": ["The moments are spins alone, and a site's is that within a sphere whose radius is about 0.4 of its atom's shortest bond."], "caution": "Some of these results are doubtful; see the notes after them.", "values": {"magnetic_order": "antiferromagnetic", "kind_of_order_is_decided_in_this_method": true, "net_moment_μB_per_formula_unit": 0.0, "site_moments_μB": {"Ti": [1.37, -1.37]}, "list_of_orders": [{"order": "the ground state's order (spins opposed in all of the Ti–Ti pairs at 3.34 Å and none at 16.92 Å)", "energy_meV_per_magnetic_atom": -146}, {"order": "spins opposed in all of the Ti–Ti pairs at 3.34 Å and all at 16.92 Å", "energy_meV_per_magnetic_atom": -146}, {"order": "spins opposed in half of the Ti–Ti pairs at 3.34 Å and all at 16.92 Å (0.9 μB on Ti)", "energy_meV_per_magnetic_atom": -51}, {"order": "spins opposed in none of the Ti–Ti pairs at 3.34 Å and all at 16.92 Å (1.1 μB on Ti)", "energy_meV_per_magnetic_atom": -0.3}, {"order": "parallel spins (1.1 μB on Ti)", "energy_meV_per_magnetic_atom": 0}]}, "structure": {"cell": {"a": 3.341, "c": 16.922}, "sites": [["Zr", "1a", 0, 0, 0], ["Zr", "2g", 0, 0, 0.1957], ["Zr", "2g", 0, 0, 0.3936], ["Ti", "1d", 0.5, 0.5, 0.5], ["Zn", "2h", 0.5, 0.5, 0.0976], ["Zn", "2h", 0.5, 0.5, 0.2948]], "relaxed_in": "r²SCAN", "starting_structure": "a calculated one from the Alexandria database"}, "ground_state": {"method": "r²SCAN", "program": "dft", "energy_above_hull_meV_per_atom": 12}, "notes_on_the_results": {"notes": ["By their coarse meshes of k-points, the list's energies can be several meV off.", "Spins are opposed in all of the Ti–Ti pairs at 3.34 Å and in none at 4.72 Å. The spins form alternating (110) layers, 2.4 Å apart. Only some starts reach its moments, and DFT often gives such a metal moments that the real one lacks, so this one's may not be real.", "This is the lowest state found from 14 collinear starts. The list's distances and energies, per Ti, are from rougher runs with fewer k-points, on one structure close to the final one. With the two compared states relaxed and with the full k-points, this state lies 129 meV per Ti below the state without moments."]}}